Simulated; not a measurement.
{"material": "amorphous B₃₄Si₂₉N₂₁H₁₆ at 2.310 g/cm³", "family": "covalent amorphous films", "design": {"base": "B", "second": "H", "second_percent": 16, "third": "N", "third_percent": 21, "fourth": "Si", "fourth_percent": 29, "packing": 91}, "nominal_atomic_percent": {"B": 34.0, "H": 16.0, "N": 21.0, "Si": 29.0}, "method": "One cell of this glass, which learned potentials quenched from the melt and DFT then relaxed. One cell's values scatter about the glass's. Springs hindered gas molecules from forming while it was hot, and where there is Si they also hinder any O from bonding to C or H. The density is an input. So fast a quench leaves far more dangling bonds than a real film has, and the composition may really crystallise or unmix. VASP then calculated the cells in r²SCAN+rVV10 at one k-point, without spin. A cell counts as relaxed if no force is over 0.15 eV/Å. A learned potential proposes how the ions follow a strain or a field, and directions in which it slides are pinned. That can leave one cell's modulus a fifth too high. The moduli are Voigt's averages, an upper bound. Neighbours are counted within 0.4 Å of the sum of their covalent radii but not across four-membered rings, and their means are over the atoms other than hydrogen. The mean bond length averages each kind of bond's median, and leaves out bonds to hydrogen. The formation energy is from the elements' crystals and molecules, whose runs had their own cutoff and k-meshes, with no correction. The electrons' responses are plain r²SCAN's. The spectrum is of independent electrons on a finer mesh, with the empty bands raised by HSE06's shift. The index is at 633 nm, from ε∞ in a finite field, with that spectrum's dispersion. A defect's absorption can pull a cell's index below √ε∞.", "check_against_measurements": {"summary": "Against measurements on deposited films, at their measured densities, this method's mean error, and its root-mean-square error in a change, were: Young's modulus 15% high and 31% (9 cases, and 4 with no value); index 31% high and 76% (10 cases, and 7 with no value); dielectric constant κ 4% low and 23% (13 cases, and 1 with no value). Over amorphous materials of all sorts, they were 1% high and 2% for 50 bond lengths, and 1% high and 13% for 53 coordination numbers. The index did no better than predicting no change. No formation energy or thermal conductivity was compared.", "properties": {"Young's modulus": {"bar": "missed, with an error in a change of 31%, against a bar of 22% and 143% for predicting no change", "least_change_taken_as_resolved": "37%"}, "dielectric constant κ": {"bar": "missed, with an error in a change of 23%, against a bar of 15% and 40% for predicting no change", "least_change_taken_as_resolved": "27%"}, "mean bond length": {"bar": "missed, with an error in a change of 2.7% among films, against a bar of 2% and 22% for predicting no change", "least_change_taken_as_resolved": "4%"}, "mean coordination number": {"bar": "missed, with an error in a change of 13% (15% among films), against a bar of 10% and 69% for predicting no change", "least_change_taken_as_resolved": "17%"}}, "failed": {"refractive index": "an error in a change of 76%, against a bar of 3.5% and 18% for predicting no change"}}, "caution": "Some of these results are doubtful; see the notes after them.", "atoms_in_the_cell": {"B": 39, "H": 19, "N": 24, "Si": 33}, "density_g_per_cm3": 2.31, "mean_coordination": 4.0, "mean_bond_length_angstrom": 1.833, "formation_energy_ev_per_atom": -0.263, "pressure_gpa": 2.969, "failures": ["It gave no elastic constants. They came out unstable, which this method's noise can cause."], "structure_from_the_learned_potential": {"cubic_cell_side_angstrom": 10.699, "positions_angstrom": {"B": [[10.292, 5.298, 7.91], [2.903, 3.91, 1.26], [9.131, 8.159, 5.522], [7.006, 0.323, 6.773], [6.806, 6.445, 5.03], [3.673, 9.525, 0.344], [3.778, 5.468, 1.193], [0.814, 10.317, 6.665], [1.267, 4.328, 0.865], [10.457, 6.543, 1.355], [3.054, 10.094, 6.778], [2.557, 4.997, 10.686], [3.228, 4.86, 2.767], [3.498, 0.962, 9.728], [8.555, 0.14, 2.465], [10.625, 3.734, 1.851], [8.539, 2.55, 4.837], [7.038, 7.596, 8.035], [4.926, 1.549, 5.943], [7.75, 9.027, 5.375], [0.098, 6.306, 3.066], [1.742, 5.589, 3.467], [0.175, 4.612, 3.389], [1.338, 6.943, 1.994], [1.101, 6.014, 0.402], [9.495, 1.67, 10.46], [7.596, 7.529, 6.41], [2.993, 6.543, 2.457], [5.892, 8.501, 0.68], [5.744, 0.002, 10.389], [9.526, 4.816, 6.496], [3.768, 8.025, 6.494], [5.492, 1.382, 8.396], [10.368, 4.906, 0.58], [7.7, 0.597, 9.056], [1.649, 3.943, 2.562], [1.498, 10.558, 10.672], [9.724, 5.172, 2.21], [2.362, 10.54, 4.285]], "H": [[0.256, 9.675, 2.236], [9.533, 6.241, 8.531], [8.032, 2.344, 6.007], [6.48, 8.622, 8.355], [7.475, 0.656, 2.594], [8.63, 2.32, 0.273], [8.572, 5.099, 2.475], [10.403, 0.157, 4.724], [2.704, 4.713, 9.54], [1.115, 6.594, 10.059], [6.909, 2.222, 1.153], [4.987, 2.803, 10.655], [2.742, 10.026, 7.925], [6.364, 7.26, 5.947], [10.404, 7.037, 3.89], [3.374, 2.833, 1.102], [4.813, 1.012, 2.103], [0.333, 10.338, 10.634], [7.727, 2.989, 4.07]], "N": [[4.304, 10.68, 10.438], [6.368, 0.871, 9.427], [2.052, 0.904, 9.841], [1.813, 2.644, 7.632], [0.917, 2.508, 5.015], [9.871, 8.726, 8.303], [4.485, 8.331, 0.469], [2.397, 9.255, 3.662], [5.061, 0.871, 4.675], [2.064, 0.117, 5.868], [5.883, 1.259, 7.013], [3.772, 2.356, 6.164], [5.185, 8.778, 3.769], [10.322, 2.426, 9.507], [2.645, 1.087, 3.593], [2.297, 9.636, 0.728], [4.184, 1.828, 8.802], [8.099, 0.34, 7.724], [3.447, 7.263, 5.34], [4.188, 9.43, 6.263], [6.557, 9.756, 0.418], [0.277, 0.414, 7.726], [6.851, 10.063, 5.752], [8.875, 0.275, 9.952]], "Si": [[9.021, 7.679, 0.598], [8.312, 9.916, 0.699], [3.619, 7.963, 3.75], [1.526, 8.914, 2.137], [4.319, 5.139, 7.341], [10.252, 3.662, 5.046], [1.12, 6.44, 7.308], [3.19, 7.072, 8.209], [7.451, 4.123, 9.127], [6.637, 7.793, 3.571], [6.334, 3.26, 0.268], [4.312, 1.641, 3.337], [1.323, 2.149, 3.345], [5.305, 9.936, 5.008], [2.388, 5.88, 5.444], [5.742, 5.012, 1.616], [4.247, 6.786, 10.352], [6.062, 6.051, 8.858], [2.099, 1.975, 6.049], [6.969, 6.979, 1.384], [8.744, 6.211, 5.34], [8.721, 8.97, 3.596], [9.561, 10.363, 8.365], [7.728, 3.919, 6.722], [4.848, 3.974, 3.578], [9.359, 0.985, 4.045], [3.505, 3.026, 7.774], [10.69, 8.438, 6.731], [0.95, 1.703, 8.728], [8.764, 7.563, 8.979], [5.829, 4.79, 5.553], [9.825, 4.154, 9.498], [10.272, 1.66, 1.828]]}}, "structure_relaxed_by_dft": {"cubic_cell_side_angstrom": 10.699, "positions_angstrom": {"B": [[10.317, 5.311, 7.877], [2.904, 3.935, 1.223], [9.077, 8.144, 5.626], [6.985, 0.34, 6.818], [6.724, 6.442, 5.109], [3.656, 9.527, 0.325], [3.841, 5.454, 1.229], [0.821, 10.319, 6.686], [1.304, 4.431, 0.816], [10.491, 6.595, 1.307], [3.045, 10.081, 6.764], [2.616, 5.112, 10.684], [3.201, 4.842, 2.799], [3.494, 0.963, 9.728], [8.397, 10.582, 2.583], [10.666, 3.808, 1.79], [8.549, 2.534, 4.758], [7.042, 7.568, 8.103], [4.925, 1.574, 5.945], [7.711, 9.025, 5.508], [0.098, 6.34, 3.016], [1.714, 5.66, 3.382], [0.167, 4.651, 3.332], [1.389, 6.999, 1.966], [1.146, 6.111, 0.33], [9.557, 1.659, 10.55], [7.544, 7.461, 6.477], [3.031, 6.536, 2.431], [5.874, 8.5, 0.685], [5.727, 10.693, 10.386], [9.577, 4.8, 6.461], [3.784, 7.999, 6.48], [5.488, 1.395, 8.406], [10.398, 4.967, 0.498], [7.693, 0.621, 9.091], [1.659, 3.973, 2.524], [1.486, 10.566, 10.64], [9.732, 5.222, 2.13], [2.376, 10.55, 4.282]], "H": [[0.254, 9.745, 2.281], [9.55, 6.231, 8.561], [8.082, 2.218, 5.922], [6.467, 8.613, 8.361], [7.271, 0.263, 2.827], [8.697, 2.34, 0.367], [8.575, 5.13, 2.404], [10.459, 0.179, 4.629], [2.701, 4.791, 9.531], [1.129, 6.722, 9.999], [6.969, 2.159, 1.169], [5.013, 2.762, 10.689], [2.708, 9.918, 7.902], [6.3, 7.33, 5.99], [10.405, 7.07, 3.842], [3.348, 2.838, 1.076], [4.876, 0.976, 2.096], [0.321, 10.333, 10.587], [7.672, 2.872, 4.004]], "N": [[4.291, 10.673, 10.427], [6.354, 0.87, 9.436], [2.047, 0.912, 9.825], [1.816, 2.677, 7.64], [0.937, 2.558, 5.002], [9.883, 8.752, 8.373], [4.462, 8.322, 0.44], [2.415, 9.269, 3.651], [5.049, 0.874, 4.686], [2.061, 0.137, 5.874], [5.882, 1.294, 7.02], [3.768, 2.384, 6.165], [5.191, 8.785, 3.753], [10.335, 2.438, 9.531], [2.662, 1.086, 3.561], [2.278, 9.658, 0.721], [4.172, 1.822, 8.794], [8.099, 0.359, 7.756], [3.447, 7.241, 5.296], [4.154, 9.4, 6.227], [6.537, 9.747, 0.412], [0.275, 0.431, 7.73], [6.814, 10.055, 5.817], [8.867, 0.304, 10.01]], "Si": [[8.998, 7.665, 0.578], [8.282, 9.9, 0.721], [3.634, 7.979, 3.712], [1.51, 8.962, 2.131], [4.501, 5.103, 7.536], [10.246, 3.682, 4.988], [1.145, 6.47, 7.37], [3.279, 7.002, 8.164], [7.511, 4.036, 9.098], [6.586, 7.722, 3.582], [6.385, 3.191, 0.27], [4.34, 1.616, 3.311], [1.376, 2.186, 3.361], [5.304, 9.94, 5.002], [2.162, 6.102, 5.322], [5.801, 4.956, 1.618], [4.262, 6.764, 10.352], [6.141, 5.977, 8.966], [2.093, 1.995, 6.065], [6.952, 6.971, 1.418], [8.663, 6.191, 5.36], [8.611, 8.848, 3.726], [9.559, 10.395, 8.412], [7.747, 3.822, 6.616], [4.844, 3.956, 3.58], [9.399, 0.973, 3.917], [3.516, 3.042, 7.784], [10.661, 8.467, 6.789], [0.949, 1.723, 8.73], [8.763, 7.572, 8.998], [5.766, 4.766, 5.584], [9.819, 4.155, 9.465], [10.339, 1.813, 1.774]]}}, "notes_on_the_results": {"known_limit": "A later test found that the cells of amorphous B₃₄Si₂₉N₂₁H₁₆ at 2.310 g/cm³ (a packing of 91) have partly unmixed. On average, N is 38% of the atoms in a cell's richer half and 2% in the other, where a random mix would give about 27% and 15%. The means over the cells may therefore depend on their size, and needn't be a uniform film's. "}, "run_times": ["melt and quenches on learned NEPs in LAMMPS, and an anneal on PET-MAD-S 1.6, 6 runs (110 to 115 atoms): 4,275 to 5,546 s each on 4 vCPUs (AMD EPYC).", "r²SCAN+rVV10 relaxation in VASP, 6 runs (110 to 115 atoms): 563 to 1,434 s each on 16 vCPUs (AMD EPYC, Intel Xeon).", "r²SCAN response to a field in VASP, with no result: 5,870 s on 16 vCPUs (AMD EPYC).", "r²SCAN+rVV10 elastic constants in VASP, 5 runs (110 to 113 atoms): 688 to 1,520 s each on 16 vCPUs (AMD EPYC).", "HSE06 levels in VASP, 4 runs (112 to 113 atoms): 61 to 94 s each on 16 vCPUs (AMD EPYC).", "r²SCAN optical spectrum in VASP, 4 runs (112 to 113 atoms): 225 to 498 s each on 16 vCPUs (AMD EPYC, Intel Xeon).", "r²SCAN response to a field in VASP, 3 runs (112 to 113 atoms): 815 to 1,480 s each on 16 vCPUs (AMD EPYC, Intel Xeon).", "r²SCAN+rVV10 force constants in VASP, 3 runs (112 to 113 atoms): 381 to 499 s each on 16 vCPUs (AMD EPYC).", "r²SCAN+rVV10 elastic constants in VASP, with no result: 1,051 s on 16 vCPUs (AMD EPYC)."]}